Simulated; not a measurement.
{"formula": "Be2SiO4", "space_group": "R-3", "property": "lattice thermal conductivity", "of": {"temperature_K": 300}, "method": {"name": "the phonons' Boltzmann equation with three-phonon, four-phonon and isotope scattering, and wave-like tunnelling between branches, on forces from r²SCAN", "program": "The DFT code, phono3py 4.13 and FourPhonon 1.3, with our own scripts for the force constants", "known_error": "In our test of r²SCAN near 300 K on 44 crystals that are bonded in three dimensions, it lay typically 13% above single crystals' measured values and 50% above polycrystals', and one in ten was off by a factor of 2."}, "notes": ["The conductivity is a mean over directions, for the perfect lattice as it is at 0 K, whether or not that survives to this temperature.", "The force constants were fitted to the forces in 48 randomly displaced supercells, with Born charges found by perturbation theory with r²SCAN.", "The strongest bonds set the cubic forces' share, which says little of a loosely held atom.", "The carriers' medians are weighted by the heat that each mode carries, and that of the free path needn't be the product of the other two. These medians follow whichever modes still carry the heat, so more scattering can raise them.", "Branches are counted from the lowest at each wavevector.", "The phonons' mesh has 135 wavevectors, and a listed mode's share of the heat is that of all its equivalent wavevectors together. The modes nearest Γ also stand for the longer waves that the mesh misses, so their shares, and those of the lowest frequencies, depend on the mesh.", "Tunnelling between branches is in the conductivity, and is left out of the shares of the heat and of the medians.", "The crystal is taken as perfectly ordered, and any mixing of its elements on one kind of site, as in a solid solution, would usually lower the conductivity, and greatly if their masses differ widely.", "An element's sites are numbered in the order in which the structure lists them.", "Wavevectors q are in the reciprocal axes of the conventional cell. After ≡ comes the shortest equivalent one.", "The remaining notes are on the crystal's structure and ground state.", "The gap in r²SCAN is typically 20 to 30% too narrow, by our tests."], "values": {"conductivity_W_per_m_K": 60, "conductivity_by_axis_W_per_m_K": {"a": 50, "b": 50, "c": 81}, "isotopically_pure_conductivity_W_per_m_K": 61, "conductivity_in_100_nm_grains_W_per_m_K": 23, "conductivity_by_axis_within_one_100_nm_grain_W_per_m_K": {"a": 18, "b": 18, "c": 35}, "frequency_below_which_heat_is_carried_in_100_nm_grains_cm-1": {"50%": 187, "90%": 376}, "percent_of_heat_by_the_lowest_three_branches_in_100_nm_grains": 44, "lattice_thermal_diffusivity_mm2_per_s": 24, "isochoric_heat_capacity_MJ_per_m3_K": 2.56, "heat_carriers": {"median_free_path_nm": 170, "median_speed_km_per_s": 5.6, "median_lifetime_ps": 31, "percent_of_heat_capacity_that_carries_half_the_heat": 1.1}, "frequency_below_which_heat_is_carried_cm-1": {"50%": 123, "90%": 258}, "percent_of_heat_by_frequency_cm-1": {"0 to 50": 5, "50 to 100": 27, "100 to 150": 31, "150 to 200": 15, "200 to 250": 11, "250 to 300": 4, "300 to 350": 2, "over 350": 5}, "percent_of_heat_by_branch": {"1": 27, "2": 25, "3": 18, "4": 5, "5": 3, "6": 3, "7 to 126": 19}, "modes_that_carry_the_most_heat": [{"branch": 3, "at": "q = (1/3, 0, 0)", "equivalent_wavevectors": 6, "frequency_cm-1": 105, "speed_km_per_s": 9.2, "lifetime_ps": 45, "percent_of_heat": 6.2}, {"branch": 1, "at": "q = (1/3, 0, 0)", "equivalent_wavevectors": 6, "frequency_cm-1": 56, "speed_km_per_s": 5.4, "lifetime_ps": 120, "percent_of_heat": 5.6}, {"branch": 2, "at": "q = (1/3, 0, 0)", "equivalent_wavevectors": 6, "frequency_cm-1": 59, "speed_km_per_s": 5.8, "lifetime_ps": 96, "percent_of_heat": 5.2}, {"branch": 3, "at": "q = (0, 1/3, 1/5)", "equivalent_wavevectors": 6, "frequency_cm-1": 131, "speed_km_per_s": 9.1, "lifetime_ps": 32, "percent_of_heat": 3.4}, {"branch": 3, "at": "q = (1/3, 0, 1/5)", "equivalent_wavevectors": 6, "frequency_cm-1": 131, "speed_km_per_s": 9.1, "lifetime_ps": 32, "percent_of_heat": 3.3}, {"branch": 1, "at": "q = (0, 1/3, 1/5)", "equivalent_wavevectors": 6, "frequency_cm-1": 74, "speed_km_per_s": 5.7, "lifetime_ps": 71, "percent_of_heat": 3.0}, {"branch": 1, "at": "q = (1/3, 0, 1/5)", "equivalent_wavevectors": 6, "frequency_cm-1": 74, "speed_km_per_s": 5.7, "lifetime_ps": 68, "percent_of_heat": 2.8}, {"branch": 2, "at": "q = (0, 0, 1/5)", "equivalent_wavevectors": 2, "frequency_cm-1": 46, "speed_km_per_s": 5.7, "lifetime_ps": 170, "percent_of_heat": 2.4}], "heat_capacity_weighted_anharmonic_linewidth_percent_of_frequency": 0.31, "cubic_forces_at_classical_thermal_displacements_percent_of_harmonic": 12, "four_phonon_percent_of_heat_carrying_phonons_scattering": 2, "tunnelling_percent_of_conductivity": 1}, "structure": {"cell": {"a": 12.465, "c": 8.241}, "sites": [["Be", "18f", 0.0156, 0.21, 0.4156], ["Be", "18f", 0.0174, 0.2117, 0.0844], ["Si", "18f", 0.0159, 0.2115, 0.7499], ["O", "18f", 0, 0.6671, 0.5834], ["O", "18f", 0.0868, 0.2089, 0.5847], ["O", "18f", 0.0881, 0.2095, 0.2498], ["O", "18f", 0.0877, 0.2098, 0.9152]], "relaxed_in": "r²SCAN", "starting_structure": "a measured one from the Crystallography Open Database"}, "ground_state": {"method": "r²SCAN", "program": "dft", "energy_above_hull_meV_per_atom": 0, "magnetic_order": "none"}, "notes_on_the_results": {"notes": ["The conductivity would be 3% higher without four-phonon scattering, and 1% lower in the relaxation-time approximation.", "Our own correction for the longest sound waves, which phono3py's mesh samples poorly, gives 17% of the conductivity.", "The grains' walls are taken to scatter every phonon. The conductivity in grains includes 0.87 W/(m K) of tunnelling, which was calculated again with the walls' scattering added to the modes' widths. The values by axis within one grain include tunnelling.", "By the fitted force constants, the lowest optical mode at Γ is 161 cm⁻¹, moving the atoms mostly perpendicular to c, with 72% of its kinetic energy on O (20% on O2 and 20% on O3) and 19% on Si; and the lowest mode of the waves that double the cell, at q = (0, 1/2, 1) ≡ (1/2, 1/2, 0), is 102 cm⁻¹, moving the atoms mostly perpendicular to c, with 62% of its kinetic energy on O (16% on O2 and 16% on O3), 24% on Si and 14% on Be. A mode can be low because its atoms are heavy, so these shares needn't show which atom is held most loosely.", "A separate calculation of its harmonic spectrum, by frozen waves, found no imaginary mode at its own wavevectors."]}, "run_times": {"this_property": ["Drawing of randomly displaced supercells: 5 s on 4 vCPUs (AMD EPYC).", "r²SCAN single point, 52 runs: from 7 s (126 atoms, 2 k-points) to 57 s (210 atoms, 2×2×2 k-mesh) on 16 vCPUs (AMD EPYC), summing to 13 min.", "r²SCAN DFPT permittivity and Born charges with their ground state (42 atoms, 3×3×3 k-mesh, further k-points of its own for the field's response): 20 s on 16 vCPUs (AMD EPYC).", "phono3py and FourPhonon, phonon Boltzmann transport with three-phonon scattering and randomly sampled four-phonon processes, after a fit of force constants to given forces (42 atoms, 135 three-phonon q-points): 13 min on 16 vCPUs (AMD EPYC).", "Together these used 6.9 vCPU-hours."]}}